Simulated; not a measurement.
{"material": "amorphous SiO₂/largely crystalline HfO₂ with an oxide layer of 75% Pr and 25% Ba", "family": "dipole layers between amorphous silica and largely crystalline hafnia", "design": {"dopant": "Ba", "codopant": "Pr", "share": 75}, "added_cations_1e14_per_cm2": {"Ba": 1.81, "Pr": 5.44}, "method": "Learned potentials made this structure. NEP89 quenched the two films, and PET-MAD relaxed them, and then, with every mass set to 25 u, melted the middle of the stack at 5000 K, held it at 3200 K for 4.5 ps, cooled it to 1400 K in 9 ps and then to 100 K, and relaxed it. r²SCAN in our DFT code at 500 eV (PAW, Γ point, dipole correction) then relaxed it for up to 12 steps, towards 0.12 eV/Å. Atoms tagged 0 stayed where the potentials put them, and those tagged 2 moved as one body. The undoped stacks' and crystalline oxides' values were calculated beforehand in our DFT code, with the same PAW files. A threshold shift is the vacuum step of a blank, which is the same stack with a layer of HfO₂, less this stack's. The learned potential is poor for open 4f shells, so it melted La in place of Pr, and only the DFT relaxation tells the two apart. There Pr is trivalent, with its 4f electrons held in the core, so their levels are left out of the gap.", "check_against_measurements": "This method missed its check: for six elements, differences between mean shifts were 0.32 V off, where 0.25 was allowed and predicting no change gives 0.44. That supports a large change's direction, and not its size. The other quantities are unchecked. No measured shift was compared for Ba. No measured shift was compared for Pr.", "limits": "There is no silicon channel, gate metal or fixed charge, and the layer was put at the interface by hand. The potentials have no explicit long-range electrostatics. PET-MAD's energies favour large dipoles more than r²SCAN's do, so it probably exaggerates differences between layers. The slab's free faces can set its gap. The melt's height is fixed by an assumed volume for each oxide, which the added thickness mostly repeats.", "note": "This is one small glass. Its step scatters from glass to glass by 0.6 to 1.2 V, depending on the layer, so only the mean of many is a prediction. A state's shares are as our DFT code divides it among the atoms, and another division would give other shares.", "caution": "Some of these results are doubtful; see the notes after them.", "zero_of_the_shifts": "The blank only adds HfO₂ to HfO₂, which should shift nothing, yet its vacuum step lies 0.26 ± 0.05 V from that of the stack with no layer, for an unknown cause. So the zero of these shifts is unsure by about that much, and those from the blank were mostly more negative than the measured ones.", "threshold_shift_of_all_cells_V": {"mean": -0.905, "standard_error": 0.081, "cells": 128, "mean_from_the_stack_with_no_layer": -0.641}, "r2SCAN": {"vacuum_step_hafnia_less_silica_eV": -0.685, "slab_gap_eV": 4.241, "highest_filled_state_shares": {"O": 0.95, "Si": 0.01, "Hf": 0.03, "Pr": 0.02, "Ba": 0.0}, "lowest_empty_state_shares": {"O": 0.56, "Si": 0.06, "Hf": 0.21, "Pr": 0.14, "Ba": 0.03}, "threshold_shift_V": -0.61, "largest_force_left_eV_per_angstrom": 1.083, "dopants": {"Ba": {"effective_coordination_number": 5.51, "oxygen_bond_angstrom": 2.703, "share_of_its_oxygens_on_Si": 0.71, "share_of_its_oxygens_on_Hf": 0.36}, "Pr": {"effective_coordination_number": 5.96, "oxygen_bond_angstrom": 2.408, "share_of_its_oxygens_on_Si": 0.23, "share_of_its_oxygens_on_Hf": 0.81}}, "Si_O_Si_bridges": 44, "oxygens_on_one_Si": 8, "O_O_bonds": 0}, "structure_from_the_learned_potentials": {"cell_angstrom": [10.5, 10.5, 29.0], "elements": "O O Si O O O O Si O O O Si O O O Si O Si Si O O O O O O O Si O Si Si O O O Si O O Si O Si O Si O O O O Si O O Si O Si O O O O Si O O Si O O Si Si O O Si Si O Si Si O O O O Hf O O O O O O O O O Hf Hf O Hf Hf O O Hf O Hf O O O Hf O Hf Hf O O O O O O Hf Hf O O O Hf Hf O O Hf O Hf O O Hf O O O Hf O O O O Hf Hf O Hf O O O Hf O O O O Hf Hf O O O O Pr Pr Pr O O O O Ba Pr Pr Pr O O O Ba", "tags": "1000100110000110010010110010011010101111100110011111001110000100111100112212111222122212111221121121212122212211121212112222122111122211211121211111111111111111111", "positions_angstrom": [[6.441, 9.244, 9.66], [10.329, 9.98, 5.238], [3.38, 1.358, 5.941], [6.757, 5.049, 8.135], [0.513, 9.315, 9.899], [6.169, 8.656, 5.438], [4.841, 9.188, 7.62], [3.567, 9.315, 11.648], [8.276, 6.034, 12.081], [3.032, 5.545, 5.013], [8.821, 7.913, 5.314], [7.364, 7.682, 5.982], [7.902, 3.769, 6.166], [10.185, 2.711, 13.498], [4.788, 8.812, 12.616], [0.332, 0.782, 6.057], [10.494, 8.426, 7.346], [4.036, 2.146, 8.952], [10.331, 9.633, 8.436], [9.469, 2.91, 8.162], [9.144, 5.046, 9.869], [4.723, 3.605, 8.762], [6.171, 4.931, 10.756], [4.997, 0.839, 9.377], [10.488, 4.592, 6.458], [1.016, 7.548, 5.048], [10.021, 3.76, 9.43], [3.54, 8.05, 5.676], [9.413, 3.357, 6.602], [6.956, 5.022, 12.195], [10.142, 2.788, 10.72], [0.295, 0.471, 7.66], [2.907, 2.192, 10.117], [10.304, 8.426, 5.716], [7.451, 3.566, 12.791], [1.853, 0.997, 5.621], [0.578, 8.512, 11.338], [8.388, 7.569, 10.006], [5.842, 9.384, 13.742], [1.318, 1.373, 12.108], [2.856, 1.833, 11.716], [9.912, 2.078, 5.734], [6.963, 6.157, 5.678], [3.633, 0.403, 11.905], [0.911, 4.484, 8.932], [3.625, 4.202, 5.779], [1.872, 6.428, 7.179], [2.103, 8.657, 11.914], [7.743, 8.585, 8.963], [3.896, 9.034, 10.085], [6.243, 4.065, 9.34], [3.598, 2.892, 12.628], [3.558, 1.579, 7.548], [3.666, 2.724, 5.09], [9.107, 0.779, 12.182], [4.993, 9.725, 9.118], [6.076, 5.693, 13.351], [4.324, 0.111, 5.474], [2.386, 6.914, 5.695], [5.187, 4.408, 6.147], [7.48, 7.823, 7.581], [9.144, 6.379, 10.766], [4.714, 9.126, 6.019], [2.556, 3.998, 7.003], [10.072, 8.994, 12.544], [10.296, 1.953, 12.088], [8.969, 9.979, 13.254], [5.738, 0.408, 14.189], [6.7, 4.818, 6.524], [1.29, 4.928, 7.414], [0.139, 6.955, 11.105], [8.75, 9.826, 8.744], [6.463, 5.744, 23.922], [1.213, 8.498, 22.162], [4.382, 7.014, 16.061], [1.204, 5.77, 21.971], [9.919, 1.928, 19.991], [6.893, 2.842, 15.521], [9.945, 7.289, 16.07], [4.716, 8.5, 22.15], [4.715, 0.525, 21.965], [6.463, 0.494, 23.918], [4.831, 7.356, 18.119], [2.96, 5.746, 23.916], [9.965, 9.618, 22.46], [8.211, 1.781, 23.555], [0.962, 4.832, 18.075], [8.212, 7.03, 23.552], [9.878, 3.273, 18.402], [9.139, 5.202, 14.6], [9.898, 9.927, 20.204], [4.713, 1.783, 23.549], [4.711, 3.249, 22.16], [4.751, 0.796, 19.853], [6.487, 4.645, 20.356], [9.962, 8.183, 23.987], [2.96, 4.672, 20.298], [8.239, 0.738, 19.851], [6.46, 8.185, 23.974], [4.658, 5.939, 19.83], [4.712, 7.035, 23.544], [2.689, 8.021, 16.681], [6.46, 2.935, 23.984], [4.94, 4.646, 18.352], [1.208, 3.246, 22.159], [9.96, 5.741, 23.922], [8.218, 8.495, 22.162], [1.177, 0.745, 19.776], [9.958, 4.365, 22.452], [9.959, 2.933, 23.98], [6.404, 7.118, 20.211], [9.963, 4.575, 20.277], [8.252, 6.038, 19.787], [2.959, 4.366, 22.452], [7.811, 9.996, 18.14], [2.966, 8.185, 23.973], [3.083, 8.747, 18.498], [9.966, 0.493, 23.931], [8.634, 3.364, 14.644], [1.408, 9.888, 18.251], [2.96, 2.934, 23.979], [2.966, 9.618, 22.448], [8.218, 0.519, 21.974], [4.714, 5.77, 21.967], [10.1, 7.054, 19.587], [1.211, 1.782, 23.551], [2.967, 0.494, 23.916], [3.167, 2.731, 15.794], [4.819, 9.9, 18.27], [3.047, 9.835, 20.317], [6.552, 3.397, 18.761], [6.462, 4.366, 22.454], [8.209, 3.242, 22.16], [1.209, 7.032, 23.551], [6.493, 1.933, 20.202], [7.891, 7.341, 18.156], [8.21, 5.769, 21.97], [1.163, 5.796, 19.88], [9.922, 3.256, 16.255], [3.01, 1.788, 19.807], [1.208, 0.523, 21.97], [2.759, 7.094, 19.6], [6.469, 9.618, 22.449], [6.424, 8.537, 18.812], [0.991, 1.998, 18.077], [5.953, 5.817, 15.987], [6.477, 9.872, 20.35], [7.448, 9.218, 13.168], [0.725, 5.564, 15.78], [6.529, 0.825, 16.432], [4.705, 3.892, 14.516], [8.204, 4.626, 18.352], [5.197, 1.984, 18.036], [9.197, 10.451, 14.759], [5.632, 8.412, 15.056], [1.134, 1.252, 15.474], [7.668, 6.834, 14.992], [3.046, 3.276, 17.99], [9.857, 8.653, 17.884], [8.115, 2.079, 18.168], [7.088, 2.775, 9.638], [3.202, 5.653, 15.286], [6.572, 1.39, 11.505]]}, "structure_after_r2SCAN": {"cell_angstrom": [10.5, 10.5, 29.0], "elements": "O O Si O O O O Si O O O Si O O O Si O Si Si O O O O O O O Si O Si Si O O O Si O O Si O Si O Si O O O O Si O O Si O Si O O O O Si O O Si O O Si Si O O Si Si O Si Si O O O O Hf O O O O O O O O O Hf Hf O Hf Hf O O Hf O Hf O O O Hf O Hf Hf O O O O O O Hf Hf O O O Hf Hf O O Hf O Hf O O Hf O O O Hf O O O O Hf Hf O Hf O O O Hf O O O O Hf Hf O O O O Pr Pr Pr O O O O Ba Pr Pr Pr O O O Ba", "tags": "1000100110000110010010110010011010101111100110011111001110000100111100112212111222122212111221121121212122212211121212112222122111122211211121211111111111111111111", "positions_angstrom": [[6.458, 9.221, 9.66], [10.329, 9.98, 5.238], [3.38, 1.358, 5.941], [6.757, 5.049, 8.135], [0.55, 9.189, 9.857], [6.169, 8.656, 5.438], [4.841, 9.188, 7.62], [3.583, 9.125, 11.598], [7.943, 6.223, 12.114], [3.032, 5.545, 5.013], [8.821, 7.913, 5.314], [7.364, 7.682, 5.982], [7.902, 3.769, 6.166], [9.825, 2.598, 13.263], [4.828, 8.638, 12.534], [0.332, 0.782, 6.057], [10.494, 8.426, 7.346], [4.07, 2.128, 8.942], [10.331, 9.633, 8.436], [9.469, 2.91, 8.162], [9.046, 4.916, 10.075], [4.723, 3.605, 8.762], [6.046, 5.039, 10.705], [5.059, 0.84, 9.365], [10.488, 4.592, 6.458], [1.016, 7.548, 5.048], [10.005, 3.784, 9.418], [3.54, 8.05, 5.676], [9.413, 3.357, 6.602], [6.562, 5.267, 12.244], [10.352, 2.723, 10.561], [0.295, 0.471, 7.66], [2.908, 2.073, 10.072], [10.304, 8.426, 5.716], [7.063, 3.856, 12.985], [1.853, 0.997, 5.621], [0.628, 8.317, 11.255], [8.43, 7.502, 9.923], [6.112, 9.286, 13.348], [1.438, 1.564, 12.231], [2.99, 1.722, 11.663], [9.912, 2.078, 5.734], [6.963, 6.157, 5.678], [3.507, 0.196, 11.914], [0.843, 4.598, 8.926], [3.625, 4.202, 5.779], [1.872, 6.428, 7.179], [2.165, 8.347, 11.808], [7.756, 8.571, 8.966], [3.919, 8.996, 10.02], [6.214, 4.12, 9.353], [4.032, 2.684, 12.391], [3.558, 1.579, 7.548], [3.666, 2.724, 5.09], [9.326, 0.648, 11.802], [5.027, 9.721, 9.11], [5.393, 5.847, 13.16], [4.324, 0.111, 5.474], [2.386, 6.914, 5.695], [5.187, 4.408, 6.147], [7.48, 7.823, 7.581], [8.994, 6.325, 10.853], [4.714, 9.126, 6.019], [2.556, 3.998, 7.003], [10.198, 8.889, 12.474], [10.373, 1.922, 11.925], [8.988, 9.913, 12.844], [5.877, 0.286, 13.879], [6.7, 4.818, 6.524], [1.29, 4.928, 7.414], [0.042, 6.793, 11.151], [8.76, 9.824, 8.765], [6.978, 5.426, 23.254], [1.728, 8.18, 21.493], [5.175, 6.72, 15.223], [1.719, 5.452, 21.302], [10.406, 1.587, 19.454], [7.097, 2.739, 15.625], [10.91, 7.04, 15.763], [5.231, 8.182, 21.481], [5.23, 0.207, 21.296], [6.978, 0.176, 23.249], [5.402, 7.022, 17.469], [3.475, 5.427, 23.247], [10.48, 9.3, 21.79], [8.726, 1.463, 22.886], [1.443, 4.464, 17.528], [8.726, 6.712, 22.883], [10.348, 2.969, 17.904], [9.605, 5.236, 14.209], [10.47, 9.609, 19.619], [5.228, 1.464, 22.88], [5.226, 2.93, 21.491], [5.244, 0.468, 19.191], [6.926, 4.305, 19.597], [10.477, 7.864, 23.318], [3.488, 4.447, 19.623], [8.722, 0.439, 19.22], [6.975, 7.867, 23.305], [5.209, 5.588, 19.087], [5.227, 6.717, 22.875], [3.892, 8.213, 15.72], [6.975, 2.617, 23.314], [5.38, 4.324, 17.578], [1.723, 2.928, 21.49], [10.474, 5.423, 23.254], [8.733, 8.177, 21.493], [1.696, 0.414, 19.148], [10.473, 4.046, 21.783], [10.474, 2.615, 23.311], [6.933, 6.788, 19.574], [10.426, 4.238, 19.638], [8.716, 5.665, 19.152], [3.474, 4.048, 21.783], [8.426, 9.596, 17.533], [3.481, 7.866, 23.304], [3.698, 8.494, 17.6], [10.481, 0.174, 23.262], [8.673, 3.561, 14.569], [1.958, 9.615, 17.505], [3.475, 2.616, 23.31], [3.48, 9.299, 21.779], [8.733, 0.201, 21.305], [5.228, 5.452, 21.298], [10.521, 6.711, 19.171], [1.726, 1.463, 22.882], [3.482, 0.175, 23.247], [2.914, 2.787, 15.258], [5.511, 9.61, 17.587], [3.644, 9.445, 19.562], [6.992, 3.059, 17.889], [6.977, 4.048, 21.785], [8.724, 2.923, 21.49], [1.724, 6.714, 22.882], [6.985, 1.616, 19.441], [8.445, 6.986, 17.477], [8.725, 5.451, 21.301], [1.668, 5.532, 19.239], [10.272, 3.1, 15.786], [3.472, 1.452, 19.277], [1.723, 0.205, 21.301], [3.05, 6.8, 18.526], [6.984, 9.299, 21.78], [6.965, 8.195, 18.194], [1.426, 1.681, 17.531], [6.866, 5.663, 15.455], [7.009, 9.549, 19.704], [7.492, 9.378, 12.344], [1.347, 4.998, 15.24], [7.042, 0.354, 15.954], [4.986, 3.572, 14.349], [8.687, 4.29, 17.683], [5.498, 1.649, 17.397], [8.961, 10.165, 14.43], [6.537, 8.339, 14.633], [1.284, 0.902, 15.084], [8.622, 7.058, 15.016], [3.444, 2.966, 17.514], [10.495, 8.314, 17.592], [8.651, 1.696, 17.55], [7.114, 2.87, 9.645], [3.717, 5.4, 15.089], [6.64, 1.506, 11.502]]}, "notes_on_the_results": {"known_limit": "Where our DFT code holds a lanthanide's 4f shell in the core, it uses pslibrary's PAW files with an added f projector. That projector was set by agreement with VASP, so a repeat in VASP isn't wholly independent. "}, "run_times": ["melt and quench of 2 cells with the learned potential PET-MAD, 64 runs (163 atoms): 4,009 to 5,451 s each on 4 vCPUs (AMD EPYC).", "r²SCAN relaxation in our DFT code, 128 runs (163 atoms): 138 to 1,197 s each on 16 vCPUs (AMD EPYC, Intel Xeon).", "HSE06 single point in our DFT code, 4 runs (163 atoms): 580 to 788 s each on 16 vCPUs (AMD EPYC)."]}